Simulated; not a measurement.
{"material": "amorphous Al₀.₉La₀.₁O₁.₅ on monolayer MoS₂", "family": "amorphous insulators on monolayer channels", "design": {"channel": "MoS2", "host": "Al", "guest": "La", "share": 0.1, "nitrogen": 0}, "what": "one periodic stack of amorphous Al₀.₉La₀.₁O₁.₅ and monolayer MoS₂, with two interfaces", "formula": "Al47La5Mo12H8O82S24", "method": "A stack is periodic, with one perfect trigonal prismatic sheet of 12 formula units between the two faces of a film of the insulator. The film was melted and quenched alone by the learned potential PET-MAD, with every mass set to 25 u, and four hydrogens on each face, which extra anions balance (two H₂O in an oxide). Restraints kept it within 21 Å, the anions apart, and each hydrogen on an anion near its face. That potential, with D3's dispersion, laid the sheet on the film and set the stack's height. Then r²SCAN+rVV10 relaxed its atoms for up to about eight steps at Γ, and r²SCAN at one other k-point lined up the sheet and the film's middle by the potentials at their atoms. The insulator's edges are medians over 6 cells of the glass alone, which PET-MAD quenched and r²SCAN relaxed. They are from PBE0 with 1/ε∞ of exact exchange, in one snapshot of PET-MAD's zero-point and 300 K vibrations. The sheet is cut from the 2H crystal, as r²SCAN+rVV10 relaxes that. Its edges are the free sheet's in HSE06, each moved as spin–orbit coupling moves r²SCAN's. The code is our DFT code, but for the crystal, the spin–orbit shifts and the glass's ε∞, which are VASP's.", "check_against_measurements": {"summary": "This method failed its check, against 20 barriers for holes by photoemission on MoS₂ and WS₂ of one or more layers. A change of insulator was 1.31 eV off (root mean square), where 0.5 was allowed and predicting no change gives 1.28. The values were 1.0 eV off, and the worst, one each of TiO₂ and ZnO, 2.5 eV. Three changes of channel on silica were 0.95 eV off, against 0.57. Six conduction edges by internal photoemission were from 0.4 eV too low to 1.4 eV too high. These figures are from before hydrogen was tethered to the anions in the melt. The channel's gap, which the barrier for electrons subtracts, is unchecked, as are the density, the permittivity and the bonds.", "properties": {}}, "caveats": ["The barriers rest on the dipoles of the film's faces, which the potential and the assumed amount of hydrogen set, and the standard errors leave that out. The potential feels no long-range field, and nothing keeps a film unpolarised. So a stack's barriers are for the film's middle, between faces whose own can differ by 2 eV. An insulator that is grown on a sheet may meet it quite differently, and its screening of the sheet's gap isn't included.", "A stack has a gap if r²SCAN gives it over 0.3 eV at its one k-point. The others are averaged in, and the mean is unsound if they are the majority.", "By our own rule, a cell is partly crystallised if its cations' strongest Bragg peak is over half a perfect crystal's. Glassy ones have 0.15 to 0.4 of it, and some lie between.", "The hybrid's gaps of these glasses can miss those of real films by about 2 eV either way. Silica's is 9.9 eV against a measured 8.9 (Afanas'ev and Stesmans, 2000).", "The quick quench leaves defects in some films, such as molecules of water, or silicon with under four anions."], "against_photoemission": "This very pair wasn't compared. In the check's Al₂O₃ on monolayer MoS₂, the insulator's conduction edge over the channel's valence edge is 0.31 eV above one group's measured value, and the barrier for holes is 0.61 eV below one group's measured value. In the check's Al₂O₃ on multilayer MoS₂, the barrier for holes is within 0.1 eV of the median of 2 series of measurements (whose values span 0.0 eV). This design may miss by another amount.", "this_stack": {"electron_barrier_ev": 1.614, "hole_barrier_ev": 3.36, "r2scan_gap_at_one_k_point_ev": 2.101}, "mean_of_all_stacks": {"electron_barrier_ev": 2.324, "hole_barrier_ev": 2.651, "percent_with_a_gap": 100.0}, "partly_crystallised": false, "strongest_bragg_peak_of_the_cations": 0.213, "closest_pair_across_without_hydrogen": {"atoms": "S–O", "angstrom": 2.83}, "hydrogens_on_no_anion": 0, "oxygens_with_two_or_more_hydrogens": 0, "quench_ps": 13.8, "structure_from_learned_potential": {"lattice_angstrom": [[11.0, 0.0, 0.0], [-5.5, 9.526, 0.0], [0.0, 0.0, 26.003]], "sites_fractional": [["Mo", 0.1659, 0.6704, 0.0527], ["S", 0.8337, 0.3373, 0.992], ["S", 0.8338, 0.3388, 0.1118], ["Mo", 0.3327, 0.0055, 0.0533], ["S", 0.001, 0.6709, 0.9922], ["S", 0.999, 0.671, 0.112], ["Mo", 0.166, 0.1702, 0.0527], ["S", 0.8328, 0.8371, 0.9925], ["S", 0.8339, 0.8375, 0.1113], ["Mo", 0.3322, 0.5031, 0.0532], ["S", 0.0002, 0.1709, 0.9928], ["S", 0.9995, 0.1703, 0.1123], ["Mo", 0.5001, 0.8378, 0.0531], ["S", 0.1653, 0.5027, 0.9936], ["S", 0.1653, 0.5036, 0.1128], ["Mo", 0.4999, 0.3381, 0.0525], ["S", 0.1671, 0.0048, 0.9927], ["S", 0.1642, 0.0036, 0.1125], ["Mo", 0.6666, 0.6704, 0.0525], ["S", 0.3327, 0.3376, 0.993], ["S", 0.333, 0.3368, 0.1126], ["Mo", 0.8339, 0.0043, 0.0523], ["S", 0.4984, 0.6697, 0.9938], ["S", 0.5005, 0.6708, 0.1128], ["Mo", 0.6677, 0.172, 0.0523], ["S", 0.3335, 0.8398, 0.9942], ["S", 0.3328, 0.8379, 0.1129], ["Mo", 0.8332, 0.504, 0.0518], ["S", 0.4996, 0.1713, 0.993], ["S", 0.5018, 0.173, 0.1124], ["Mo", 0.9999, 0.8375, 0.052], ["S", 0.6659, 0.504, 0.9924], ["S", 0.667, 0.5044, 0.112], ["Mo", 0.9989, 0.3363, 0.0527], ["S", 0.6662, 0.0042, 0.993], ["S", 0.6679, 0.0054, 0.1123], ["O", 0.0772, 0.9495, 0.4], ["Al", 0.4462, 0.784, 0.8689], ["O", 0.1308, 0.5834, 0.5364], ["O", 0.9437, 0.7218, 0.5127], ["Al", 0.6264, 0.3249, 0.5513], ["Al", 0.6032, 0.0667, 0.3473], ["O", 0.338, 0.8753, 0.7565], ["O", 0.3243, 0.0869, 0.2261], ["O", 0.8791, 0.1381, 0.415], ["O", 0.8217, 0.1622, 0.6066], ["O", 0.6808, 0.4589, 0.4937], ["O", 0.9577, 0.3461, 0.7772], ["Al", 0.3068, 0.2626, 0.4749], ["O", 0.4247, 0.6854, 0.5169], ["O", 0.0818, 0.1577, 0.6232], ["O", 0.6185, 0.8206, 0.8866], ["O", 0.2382, 0.591, 0.7239], ["O", 0.3879, 0.2273, 0.4211], ["Al", 0.8097, 0.5198, 0.7358], ["Al", 0.117, 0.8591, 0.5903], ["O", 0.8071, 0.4348, 0.5738], ["O", 0.161, 0.2183, 0.4282], ["O", 0.9965, 0.9203, 0.5801], ["Al", 0.6544, 0.8229, 0.3984], ["Al", 0.9642, 0.2092, 0.6521], ["Al", 0.9193, 0.2015, 0.3473], ["Al", 0.3535, 0.3504, 0.5859], ["Al", 0.3751, 0.8214, 0.3361], ["O", 0.3647, 0.2881, 0.6479], ["Al", 0.3228, 0.9401, 0.8189], ["O", 0.5518, 0.1673, 0.5923], ["Al", 0.0748, 0.1, 0.5534], ["O", 0.9344, 0.0696, 0.3182], ["Al", 0.2733, 0.2323, 0.3729], ["Al", 0.5869, 0.4282, 0.7916], ["O", 0.9164, 0.7786, 0.8319], ["O", 0.2513, 0.9107, 0.5367], ["O", 0.4445, 0.3407, 0.7474], ["Al", 0.8492, 0.3727, 0.8268], ["O", 0.618, 0.8952, 0.4572], ["O", 0.2709, 0.1107, 0.3271], ["O", 0.9987, 0.6728, 0.6055], ["Al", 0.8016, 0.5168, 0.4421], ["Al", 0.5068, 0.436, 0.6856], ["La", 0.599, 0.514, 0.3414], ["O", 0.765, 0.2067, 0.325], ["O", 0.0836, 0.3815, 0.6742], ["Al", 0.9422, 0.1744, 0.7734], ["O", 0.2369, 0.8399, 0.3662], ["La", 0.4281, 0.083, 0.7088], ["O", 0.5454, 0.9698, 0.5441], ["Al", 0.6491, 0.0731, 0.8253], ["Al", 0.7095, 0.0783, 0.4503], ["Al", 0.263, 0.516, 0.6621], ["O", 0.413, 0.4488, 0.4851], ["O", 0.7396, 0.7738, 0.3377], ["O", 0.9357, 0.5245, 0.8618], ["Al", 0.5129, 0.746, 0.6537], ["O", 0.3365, 0.3995, 0.3477], ["O", 0.6873, 0.4847, 0.6696], ["O", 0.8038, 0.9725, 0.531], ["Al", 0.2884, 0.6134, 0.5646], ["O", 0.5625, 0.8908, 0.358], ["O", 0.8998, 0.4676, 0.6879], ["O", 0.6702, 0.3937, 0.4008], ["O", 0.8696, 0.1161, 0.7077], ["O", 0.7193, 0.3841, 0.7844], ["O", 0.3358, 0.1029, 0.8057], ["Al", 0.5524, 0.2428, 0.4355], ["O", 0.3365, 0.6878, 0.6282], ["O", 0.0311, 0.9981, 0.4925], ["Al", 0.8656, 0.9032, 0.2908], ["O", 0.6851, 0.7163, 0.5228], ["O", 0.5594, 0.2862, 0.299], ["O", 0.7692, 0.0163, 0.7933], ["La", 0.0436, 0.3771, 0.4596], ["O", 0.6071, 0.0985, 0.7625], ["Al", 0.9924, 0.0444, 0.4324], ["Al", 0.8952, 0.8076, 0.376], ["O", 0.2001, 0.0864, 0.7185], ["Al", 0.679, 0.0163, 0.7241], ["O", 0.5965, 0.1179, 0.4118], ["O", 0.4778, 0.9557, 0.8519], ["O", 0.5492, 0.6425, 0.4123], ["O", 0.178, 0.8061, 0.8471], ["Al", 0.4335, 0.0427, 0.5441], ["O", 0.6197, 0.8521, 0.6051], ["Al", 0.4087, 0.1295, 0.2834], ["O", 0.4488, 0.7119, 0.809], ["Al", 0.414, 0.6002, 0.4567], ["O", 0.7748, 0.3085, 0.2242], ["O", 0.5041, 0.1931, 0.5009], ["O", 0.2362, 0.9895, 0.6322], ["O", 0.7836, 0.2105, 0.4969], ["O", 0.9448, 0.5158, 0.4704], ["O", 0.5864, 0.0281, 0.6698], ["O", 0.7844, 0.8527, 0.2333], ["O", 0.5562, 0.8165, 0.7183], ["O", 0.0988, 0.1871, 0.7922], ["O", 0.4529, 0.5618, 0.6727], ["O", 0.5336, 0.4228, 0.5706], ["Al", 0.012, 0.6799, 0.8281], ["O", 0.8871, 0.6637, 0.4039], ["Al", 0.8764, 0.846, 0.5254], ["Al", 0.1561, 0.9328, 0.3426], ["O", 0.0344, 0.2314, 0.5289], ["O", 0.2633, 0.2091, 0.5401], ["Al", 0.043, 0.4869, 0.7292], ["O", 0.4534, 0.0024, 0.3072], ["O", 0.9871, 0.611, 0.763], ["O", 0.2602, 0.5517, 0.4232], ["O", 0.8317, 0.8844, 0.4211], ["O", 0.6967, 0.5898, 0.7568], ["La", 0.1268, 0.7952, 0.4568], ["O", 0.5626, 0.5058, 0.8456], ["Al", 0.7355, 0.3303, 0.2855], ["Al", 0.5865, 0.5356, 0.5168], ["O", 0.3096, 0.675, 0.9076], ["O", 0.7618, 0.2161, 0.8593], ["Al", 0.2433, 0.4963, 0.3558], ["Al", 0.8443, 0.5198, 0.6342], ["Al", 0.9616, 0.5763, 0.541], ["La", 0.6925, 0.7617, 0.8066], ["O", 0.99, 0.8479, 0.3125], ["Al", 0.6097, 0.8424, 0.5301], ["Al", 0.2437, 0.1747, 0.7757], ["O", 0.2775, 0.4565, 0.5917], ["O", 0.0617, 0.3689, 0.3584], ["Al", 0.6301, 0.0396, 0.6065], ["Al", 0.381, 0.742, 0.753], ["O", 0.3142, 0.6496, 0.3208], ["Al", 0.2003, 0.1185, 0.6552], ["O", 0.8034, 0.509, 0.3014], ["Al", 0.8565, 0.1486, 0.542], ["H", 0.8965, 0.5855, 0.2952], ["H", 0.7887, 0.2333, 0.2132], ["H", 0.8263, 0.8776, 0.1998], ["H", 0.3681, 0.0861, 0.1943], ["H", 0.6632, 0.8634, 0.9187], ["H", 0.9819, 0.8642, 0.8493], ["H", 0.5104, 0.4668, 0.8767], ["H", 0.2222, 0.6701, 0.8984]]}, "structure_after_r2scan": {"lattice_angstrom": [[11.0, 0.0, 0.0], [-5.5, 9.526, 0.0], [0.0, 0.0, 26.003]], "sites_fractional": [["Mo", 0.1275, 0.6739, 0.0505], ["S", 0.7947, 0.3412, 0.9893], ["S", 0.7938, 0.3412, 0.1095], ["Mo", 0.2941, 0.0077, 0.051], ["S", 0.9624, 0.6743, 0.9898], ["S", 0.9604, 0.6734, 0.1103], ["Mo", 0.127, 0.1735, 0.0505], ["S", 0.7943, 0.84, 0.9907], ["S", 0.7954, 0.8413, 0.1096], ["Mo", 0.2931, 0.5067, 0.0509], ["S", 0.9609, 0.174, 0.99], ["S", 0.96, 0.1738, 0.1104], ["Mo", 0.4607, 0.8408, 0.0509], ["S", 0.1268, 0.5066, 0.9907], ["S", 0.126, 0.5066, 0.1107], ["Mo", 0.4606, 0.3409, 0.0504], ["S", 0.1286, 0.0077, 0.9903], ["S", 0.1267, 0.0069, 0.1108], ["Mo", 0.6271, 0.6733, 0.051], ["S", 0.2934, 0.3406, 0.9905], ["S", 0.2936, 0.3397, 0.1107], ["Mo", 0.7941, 0.0078, 0.0501], ["S", 0.4601, 0.6724, 0.9919], ["S", 0.4605, 0.6737, 0.1111], ["Mo", 0.6281, 0.1747, 0.0497], ["S", 0.2944, 0.8421, 0.9912], ["S", 0.294, 0.8406, 0.111], ["Mo", 0.7946, 0.5075, 0.0497], ["S", 0.4601, 0.174, 0.9902], ["S", 0.4627, 0.1752, 0.1102], ["Mo", 0.9621, 0.8405, 0.0501], ["S", 0.6266, 0.5073, 0.9901], ["S", 0.6282, 0.5068, 0.1104], ["Mo", 0.9601, 0.3405, 0.0502], ["S", 0.6267, 0.0071, 0.9901], ["S", 0.6283, 0.0087, 0.1104], ["O", 0.0898, 0.9606, 0.3984], ["Al", 0.4444, 0.7734, 0.8696], ["O", 0.1391, 0.571, 0.538], ["O", 0.9501, 0.7159, 0.5131], ["Al", 0.6364, 0.3155, 0.5534], ["Al", 0.6177, 0.0785, 0.3504], ["O", 0.3455, 0.8726, 0.756], ["O", 0.3245, 0.0725, 0.23], ["O", 0.8905, 0.143, 0.4166], ["O", 0.8342, 0.1575, 0.608], ["O", 0.6818, 0.4432, 0.4879], ["O", 0.9622, 0.3397, 0.7774], ["Al", 0.3186, 0.2675, 0.4771], ["O", 0.438, 0.686, 0.519], ["O", 0.0931, 0.153, 0.6244], ["O", 0.6135, 0.8006, 0.8862], ["O", 0.241, 0.5872, 0.7239], ["O", 0.4064, 0.2385, 0.4242], ["Al", 0.8067, 0.5042, 0.7318], ["Al", 0.1306, 0.8564, 0.5923], ["O", 0.8178, 0.4334, 0.5715], ["O", 0.1744, 0.2215, 0.4305], ["O", 0.0104, 0.9168, 0.5806], ["Al", 0.6658, 0.8286, 0.3997], ["Al", 0.9746, 0.2024, 0.6538], ["Al", 0.9323, 0.2091, 0.3487], ["Al", 0.3721, 0.3507, 0.5892], ["Al", 0.3896, 0.831, 0.3382], ["O", 0.3807, 0.2902, 0.6516], ["Al", 0.3269, 0.9351, 0.8185], ["O", 0.5641, 0.1625, 0.5956], ["Al", 0.0902, 0.097, 0.5544], ["O", 0.9451, 0.076, 0.32], ["Al", 0.29, 0.2393, 0.3754], ["Al", 0.5835, 0.4107, 0.7943], ["O", 0.9114, 0.7697, 0.8242], ["O", 0.2628, 0.9061, 0.5384], ["O", 0.4378, 0.3284, 0.7513], ["Al", 0.853, 0.3671, 0.8261], ["O", 0.63, 0.899, 0.4593], ["O", 0.2883, 0.1209, 0.3287], ["O", 0.0117, 0.6688, 0.6057], ["Al", 0.8174, 0.5223, 0.4391], ["Al", 0.5273, 0.4484, 0.6942], ["La", 0.6114, 0.5204, 0.3404], ["O", 0.7789, 0.2168, 0.3272], ["O", 0.0944, 0.3745, 0.6754], ["Al", 0.9501, 0.1686, 0.775], ["O", 0.2484, 0.849, 0.3665], ["La", 0.4391, 0.0813, 0.7087], ["O", 0.5578, 0.9669, 0.5467], ["Al", 0.6533, 0.0671, 0.8263], ["Al", 0.7198, 0.0826, 0.4524], ["Al", 0.2723, 0.5116, 0.6633], ["O", 0.4268, 0.4521, 0.4868], ["O", 0.7507, 0.7795, 0.3365], ["O", 0.9358, 0.5219, 0.8591], ["Al", 0.5223, 0.7448, 0.6553], ["O", 0.3517, 0.4063, 0.3498], ["O", 0.7012, 0.4812, 0.6682], ["O", 0.8164, 0.9682, 0.5326], ["Al", 0.3002, 0.6099, 0.5659], ["O", 0.5773, 0.9019, 0.3611], ["O", 0.9035, 0.4503, 0.6859], ["O", 0.6874, 0.4012, 0.3966], ["O", 0.8777, 0.1097, 0.7092], ["O", 0.7211, 0.3766, 0.783], ["O", 0.3462, 0.1005, 0.8071], ["Al", 0.5754, 0.2632, 0.4403], ["O", 0.3462, 0.6854, 0.6294], ["O", 0.0437, 0.9929, 0.4923], ["Al", 0.878, 0.9133, 0.2902], ["O", 0.6972, 0.7112, 0.523], ["O", 0.5742, 0.2937, 0.2958], ["O", 0.774, 0.0096, 0.7946], ["La", 0.0568, 0.3799, 0.4613], ["O", 0.6154, 0.0948, 0.7633], ["Al", 0.0032, 0.0492, 0.4338], ["Al", 0.9071, 0.8159, 0.3745], ["O", 0.2075, 0.0785, 0.7198], ["Al", 0.6879, 0.011, 0.7263], ["O", 0.6131, 0.1313, 0.4149], ["O", 0.4812, 0.9466, 0.8515], ["O", 0.5629, 0.6477, 0.413], ["O", 0.1757, 0.8011, 0.8432], ["Al", 0.4446, 0.0384, 0.5468], ["O", 0.6319, 0.8467, 0.6066], ["Al", 0.4226, 0.1349, 0.2842], ["O", 0.4439, 0.6999, 0.8096], ["Al", 0.429, 0.6036, 0.4582], ["O", 0.8074, 0.3217, 0.2265], ["O", 0.5162, 0.1874, 0.5037], ["O", 0.2513, 0.9917, 0.6325], ["O", 0.7963, 0.2098, 0.5003], ["O", 0.9557, 0.5164, 0.4694], ["O", 0.5943, 0.0177, 0.6713], ["O", 0.7985, 0.8719, 0.2323], ["O", 0.5635, 0.8104, 0.721], ["O", 0.108, 0.184, 0.7928], ["O", 0.4616, 0.5613, 0.6756], ["O", 0.5496, 0.4187, 0.5703], ["Al", 0.0104, 0.6746, 0.8239], ["O", 0.9023, 0.6749, 0.4042], ["Al", 0.8873, 0.8422, 0.5269], ["Al", 0.1686, 0.9418, 0.3412], ["O", 0.0469, 0.2247, 0.5287], ["O", 0.2787, 0.2097, 0.5422], ["Al", 0.0467, 0.478, 0.7284], ["O", 0.4691, 0.0113, 0.3097], ["O", 0.983, 0.6018, 0.7593], ["O", 0.2739, 0.5526, 0.4257], ["O", 0.8436, 0.8901, 0.4207], ["O", 0.6682, 0.5608, 0.7502], ["La", 0.1361, 0.8139, 0.4566], ["O", 0.574, 0.5001, 0.8472], ["Al", 0.7523, 0.3394, 0.2857], ["Al", 0.6006, 0.5303, 0.5164], ["O", 0.3005, 0.6732, 0.9066], ["O", 0.7654, 0.2123, 0.8595], ["Al", 0.258, 0.5029, 0.358], ["Al", 0.8579, 0.5143, 0.6328], ["Al", 0.9756, 0.5746, 0.5397], ["La", 0.6831, 0.7469, 0.8044], ["O", 0.0024, 0.8573, 0.3114], ["Al", 0.6217, 0.8403, 0.532], ["Al", 0.2551, 0.1737, 0.7761], ["O", 0.2933, 0.4552, 0.5934], ["O", 0.0767, 0.3742, 0.3605], ["Al", 0.6428, 0.0364, 0.6084], ["Al", 0.3833, 0.7366, 0.7534], ["O", 0.3298, 0.6587, 0.3244], ["Al", 0.2149, 0.12, 0.6572], ["O", 0.8171, 0.5187, 0.2999], ["Al", 0.8704, 0.145, 0.5434], ["H", 0.9068, 0.5953, 0.2897], ["H", 0.82, 0.2454, 0.216], ["H", 0.8362, 0.8953, 0.1983], ["H", 0.354, 0.0557, 0.1974], ["H", 0.6611, 0.8292, 0.9187], ["H", 0.9789, 0.862, 0.8369], ["H", 0.5579, 0.4773, 0.8831], ["H", 0.2175, 0.6753, 0.8955]]}, "definitions": "The barrier for holes is the channel's valence edge less the insulator's, and that for electrons is the insulator's conduction edge less the channel's. By our own rule, the glass's valence edge passes over one filled level for every 20 anions, which in oxides usually puts it 0.2 to 0.7 eV under the highest, and with nitrogen can put it further. Its conduction edge passes over up to as many empty levels that are spread over fewer than ten atoms.", "run_times": ["r²SCAN and HSE06 on the channel in our DFT code, 2 runs (3 to 12 atoms): 8 to 30 s each on 16 vCPUs (AMD EPYC, Intel Xeon).", "melt, quench and vibrations of the glass with PET-MAD, 6 runs (120 atoms): 2,777 to 2,895 s each on 4 vCPUs (AMD EPYC).", "r²SCAN relaxation of the glass in our DFT code, 6 runs (120 atoms): 106 to 367 s each on 16 vCPUs (AMD EPYC, Intel Xeon).", "levels of the glass in our DFT code, once with HSE06 and twice with dielectric-dependent PBE0, 6 runs (120 atoms): 172 to 497 s each on 16 vCPUs (AMD EPYC, Intel Xeon).", "melt and quench of the film with PET-MAD, 16 runs (142 atoms): 2,081 to 4,354 s each on 4 vCPUs (AMD EPYC).", "relaxation of the sheet on the film with PET-MAD and D3, 16 runs (178 atoms): 449 to 817 s each on 4 vCPUs (AMD EPYC).", "r²SCAN+rVV10 relaxation of the stack in our DFT code, 16 runs (178 atoms): 58 to 168 s each on 16 vCPUs (AMD EPYC, Intel Xeon)."]}